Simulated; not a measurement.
{"formula": "Sc6RuCu", "space_group": "I4/mmm", "property": "altermagnetism and spin splitting", "method": {"name": "r²SCAN", "program": "dft", "known_error": "Its classing of a given order agreed with a second analysis for all 137 antiferromagnets in our tests, so it is as sure as the calculated order and structure."}, "notes": ["The remaining notes are on the crystal's structure and ground state.", "r²SCAN can give a metal moments that are too large, or that the real one lacks, and can choose the wrong order."], "values": {"is_altermagnet": false, "largest_spin_moment_within_a_sphere_μB": 0.67}, "structure": {"cell": {"a": 4.615, "c": 15.734}, "sites": [["Sc", "4e", 0, 0, 0.2472], ["Sc", "8g", 0, 0.5, 0.0983], ["Ru", "2a", 0, 0, 0], ["Cu", "2b", 0, 0, 0.5]], "relaxed_in": "r²SCAN", "starting_structure": "a calculated one from the Alexandria database"}, "ground_state": {"method": "r²SCAN", "program": "dft", "energy_above_hull_meV_per_atom": 70, "magnetic_order": "antiferromagnetic"}, "notes_on_the_results": {"notes": ["In the calculated order, spins are parallel out to 7.30 Å, and opposed in all of the Sc1–Sc1 pairs at 7.78 Å and in all at 7.96 Å. An element's sites are numbered as they come in the structure. The real crystal's pattern can be another.", "It isn't an altermagnet, since a translation takes one spin's atoms to the other's, which makes the two spins' bands the same at every k-point. None of the orders that were searched is one."]}}